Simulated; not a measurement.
{"formula": "Cr2GaN", "space_group": "P6_3/mmc", "property": "vacancy", "of": {"defect": "Cr vacancy", "charge": 0}, "method": {"name": "r²SCAN supercell, relaxed in a fixed cell", "program": "dft", "known_error": "In 25 pure metals the vacancy's energy was 0.3 eV from the measured one on average and up to 1.1 eV off; no alloy or metallic compound was checked, and of magnetic compounds only two oxides, whose O vacancies were 0.3 and 0.9 eV too high."}, "notes": ["The remaining notes are on the crystal's structure and ground state.", "r²SCAN can give a metal moments that are too large, or that the real one lacks, and can choose the wrong order."], "caution": "The crystal's structure or ground state is in some doubt; see the notes after the results.", "values": {"formation_energy_with_its_atom_put_in_its_element_eV": null, "element_as": null, "change_of_net_moment_muB": null}, "structure": {"cell": {"a": 2.881, "c": 12.941}, "sites": [["Cr", "4f", "1/3", "2/3", 0.5898], ["Ga", "2c", "1/3", "2/3", 0.25], ["N", "2a", 0, 0, 0]], "relaxed_in": "r²SCAN", "starting_structure": "a calculated one from the Materials Project"}, "ground_state": {"method": "r²SCAN", "program": "dft", "energy_above_hull_meV_per_atom": 32, "magnetic_order": "antiferromagnetic"}, "notes_on_the_results": {"notes": ["Its energy isn't settled. The crystal itself has a lower form, into which the defect lets it relax. With the atom put back, the supercell of 96 atoms relaxes to 5 meV per atom under the crystal, or 0.47 eV in all. There N has moved furthest, by 0.06 Å, and to within 0.1 Å the space group is Cmcm. In a metal, so small a gain may come from the sampling of k-points. In a supercell of 96 atoms that repeats every 9.7 Å, the calculation gave 0.87 eV for the vacancy, against antiferromagnetic bcc Cr (space group Im-3m). The vacancy is set against the supercell relaxed without it, which lies 0.47 eV under the undistorted crystal. The cell's net moment changed by 0.10 μB. A lone vacancy's energy in this crystal may be very different, so nothing here counts as a value. A learned potential (PET-OMat) gave DFT its first guess.", "The remaining notes are on the crystal's structure and ground state.", "In its magnetic order, a distortion strains the crystal by up to 3.0% and shifts atoms by up to 0.06 Å, which is averaged out in the structure that is given."]}, "run_times": {"this_property": ["The learned potential PET-OMat, relaxations of a supercell with a vacancy (95 atoms, 1 defect position): 57 s on 16 vCPUs (AMD EPYC).", "r²SCAN relaxation in a fixed cell, 2 runs (3×3×3 k-mesh, spin-polarised): 4.9 min (96 atoms, 5 steps) and 6.0 min (95 atoms, 7 steps) on 16 vCPUs (AMD EPYC).", "r²SCAN single point, 4 runs (spin-polarised): from 29 s (16 atoms, 864 k-points) to 12 min (96 atoms, 144 k-points) on 16 vCPUs (AMD EPYC), summing to 30 min.", "r²SCAN single point (16 atoms, 162 k-points, spin-polarised): 25 s on 4 vCPUs (AMD EPYC).", "Together these used 11 vCPU-hours.", "Its runs, timed or not, include those on the perfect crystal, but not any shared ones behind its element's energy."]}}